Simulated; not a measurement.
{"formula": "Ag2PdF5", "space_group": "Immm", "property": "infrared spectrum", "method": {"name": "r²SCAN, from the harmonic vibrations at Γ and the Born charges, with those charges from Berry phases, and with the electronic permittivity in HSE06", "program": "dft", "known_error": "In our tests of r²SCAN on 200 measured infrared and Raman lines of 41 crystals, half of the frequencies were within 1.6% and nine in ten within 7%, soft ones worst, but no intensity was compared with a measurement; none of those tests was on a magnet."}, "notes": ["In our tests HSE06's electronic permittivity was 5% below the measured one in MnO, and 7 to 25% below PBEsol+U's in four oxides.", "By symmetry, the optical modes are 3Ag + B1g + 2B2g + 3B3g, seen in Raman spectra alone; 4B1u + 4B2u + 3B3u, seen in infrared spectra alone; and Au, seen in neither.", "Only a few kinds of bond are examined in naming a mode's motion, so it may also stretch others.", "The magnetic order has less symmetry than the atoms, and the modes are averaged over its domains, so any splitting that it causes is left out.", "The lines are at their harmonic, transverse frequencies. Stability away from Γ wasn't calculated. Intensities are areas, averaged over directions and for a mole of the formula as it's written. A relative one has the largest as 100, and is null where symmetry forbids the line. Brackets give the direction of the field that is absorbed. Only the main shares of the kinetic energy are given.", "The remaining notes are on the crystal's structure and ground state.", "r²SCAN can choose the wrong magnetic order, or give one to a crystal that really has none."], "caution": "Some of these results are doubtful; see the notes after them.", "structure": {"cell": {"a": 4.191, "b": 5.411, "c": 9.954}, "sites": [["Ag", "4i", 0, 0, 0.3549], ["Pd", "2a", 0, 0, 0], ["F", "2b", 0, 0.5, 0.5], ["F", "8l", 0, 0.2535, 0.1412]], "relaxed_in": "r²SCAN", "starting_structure": "a calculated one from the Alexandria database"}, "values": {"infrared_active_lines": 11, "strongest_line_cm-1": 523, "its_intensity_km_per_mol": 500, "total_intensity_km_per_mol": 1612, "highest_polar_longitudinal_frequency_cm-1": 568, "lines": [{"frequency_cm-1": 67, "symmetry": "B2g", "relative_intensity": null, "raman_active": true, "kinetic_energy": "Ag 91%"}, {"frequency_cm-1": 78, "symmetry": "B2u (∥ b)", "relative_intensity": 18, "raman_active": false, "kinetic_energy": "Ag 43%, F 35%, Pd 22%"}, {"frequency_cm-1": 81, "symmetry": "B3g", "relative_intensity": null, "raman_active": true, "kinetic_energy": "Ag 99%"}, {"frequency_cm-1": 93, "symmetry": "B3g", "relative_intensity": null, "raman_active": true, "kinetic_energy": "F 100%"}, {"frequency_cm-1": 98, "symmetry": "B1u (∥ c)", "relative_intensity": 13, "raman_active": false, "kinetic_energy": "Ag 46%, F 30%, Pd 24%"}, {"frequency_cm-1": 107, "symmetry": "B1g", "relative_intensity": null, "raman_active": true, "kinetic_energy": "F 100%"}, {"frequency_cm-1": 107, "symmetry": "Ag", "relative_intensity": null, "raman_active": true, "kinetic_energy": "Ag 99%"}, {"frequency_cm-1": 111, "symmetry": "B3u (∥ a)", "relative_intensity": 10, "raman_active": false, "kinetic_energy": "Ag 46%, Pd 39%"}, {"frequency_cm-1": 164, "symmetry": "B2u (∥ b)", "relative_intensity": 0, "raman_active": false, "kinetic_energy": "F 86%"}, {"frequency_cm-1": 178, "symmetry": "Au", "relative_intensity": null, "raman_active": false, "kinetic_energy": "F 100%"}, {"frequency_cm-1": 191, "symmetry": "B1u (∥ c)", "relative_intensity": 0, "raman_active": false, "kinetic_energy": "F 90%"}, {"frequency_cm-1": 200, "symmetry": "B2g", "relative_intensity": null, "raman_active": true, "kinetic_energy": "F 91%"}, {"frequency_cm-1": 227, "symmetry": "B2u (∥ b)", "relative_intensity": 4, "raman_active": false, "kinetic_energy": "F 89%"}, {"frequency_cm-1": 252, "symmetry": "Ag", "relative_intensity": null, "raman_active": true, "kinetic_energy": "F 99%"}, {"frequency_cm-1": 255, "symmetry": "B3u (∥ a)", "relative_intensity": 21, "raman_active": false, "kinetic_energy": "F 78%, Pd 20%"}, {"frequency_cm-1": 288, "symmetry": "B1u (∥ c)", "relative_intensity": 14, "raman_active": false, "kinetic_energy": "F 85%"}, {"frequency_cm-1": 351, "symmetry": "B3g", "relative_intensity": null, "raman_active": true, "kinetic_energy": "F 100%", "motion": "stretches Pd–F"}, {"frequency_cm-1": 503, "symmetry": "B2u (∥ b)", "relative_intensity": 83, "raman_active": false, "kinetic_energy": "F 68%, Pd 32%", "motion": "stretches Pd–F"}, {"frequency_cm-1": 504, "symmetry": "Ag", "relative_intensity": null, "raman_active": true, "kinetic_energy": "F 100%", "motion": "stretches Pd–F"}, {"frequency_cm-1": 523, "symmetry": "B3u (∥ a)", "relative_intensity": 100, "raman_active": false, "kinetic_energy": "F 85%, Pd 15%", "motion": "stretches Pd–F"}, {"frequency_cm-1": 524, "symmetry": "B1u (∥ c)", "relative_intensity": 60, "raman_active": false, "kinetic_energy": "F 72%, Pd 28%", "motion": "stretches Pd–F"}]}, "ground_state": {"method": "r²SCAN", "program": "dft", "energy_above_hull_meV_per_atom": 7, "magnetic_order": "antiferromagnetic"}, "notes_on_the_results": {"notes": ["The second strongest line, at 503 cm⁻¹, is 83% as strong as the strongest, so a small error could make them change places.", "The Born charges, as means over directions and each element's atoms, are 1.44 for Ag, 2.79 for Pd and −1.13 for F. A line's dipole needn't follow from the mean Born charges, since their principal values run from −2.86 to −0.48 for F.", "The remaining notes are on the crystal's structure and ground state.", "The crystal's relaxation began in space group C2/m with 8 atoms in the primitive cell, and ended within 0.03 Å of the higher symmetry of space group Immm.", "The crystal lies 7 meV per atom above another structure of this formula, one from Alexandria in space group C2/c.", "Without a U, the gap in r²SCAN of a compound with moments on an open d shell can be several times too narrow."]}, "run_times": {"this_property": ["r²SCAN finite-difference Γ-point phonons with their ground state (16 atoms, 168 k-points, spin-polarised): 20 min on 16 vCPUs (Intel Xeon).", "r²SCAN single point with Berry-phase polarisation, 25 runs (16 atoms, 210 k-points, spin-polarised): 34 s to 2.3 min each on 16 vCPUs, summing to 28 min.", "HSE06 single point (16 atoms, 48 k-points, spin-polarised): 86 s on 16 vCPUs (Intel Xeon).", "HSE06 DFPT permittivity and Born charges with their ground state (16 atoms, 48 k-points, further k-points of its own for the field's response, spin-polarised): 2.1 h on 32 vCPUs (Intel Xeon).", "Together these used 79 vCPU-hours."]}}